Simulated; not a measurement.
{"formula": "MoO(PO4)", "space_group": "P-1", "property": "effective masses", "method": {"name": "r²SCAN+U without spin–orbit coupling or phonons, as the bare bands' conductivity masses, averaged over each edge's carriers at 300 K", "program": "The DFT code and BoltzTraP2 26.3.1"}, "notes": ["A carrier's mass is the harmonic mean over directions.", "The distance to the next band is the least at one k-point, among the states within 0.1 eV of the edge.", "The moments are held in their order, which a real crystal may have lost at 300 K. Another order, even of nearly the same energy, can halve or double a heavy mass.", "Values are capped at 50 mₑ. A heavier mass is only rough, and the interpolation's noise can make it far too light.", "These masses can depend strongly on the U, and with the same U two codes differed by a quarter in one of our tests. Real carriers in such a crystal may hop as small polarons, which are left out.", "Coordinates of k are in the reciprocal axes of the conventional cell.", "The remaining notes are on the crystal's structure and ground state.", "The gap in r²SCAN+U may be too narrow, but a U on Mo or W can also open a gap in a crystal that is really a metal.", "r²SCAN+U can choose the wrong magnetic order, or give one to a crystal that really has none.", "A U can give moments to a compound with one d electron that really has none, as it does the metal SrVO₃, and VO₂, whose ions really pair."], "caution": "Some of these results are doubtful; see the notes after them.", "structure": {"cell": {"a": 7.179, "b": 7.441, "c": 7.561, "alpha": 88.85, "beta": 90.47, "gamma": 62.53}, "sites": [["Mo", "2i", 0.2013, 0.0388, 0.2692], ["Mo", "2i", 0.2963, 0.4541, 0.7717], ["P", "2i", 0.0291, 0.7379, 0.1051], ["P", "2i", 0.4768, 0.2578, 0.3945], ["O", "2i", 0.0206, 0.7573, 0.6706], ["O", "2i", 0.0536, 0.3987, 0.8104], ["O", "2i", 0.1008, 0.8293, 0.2552], ["O", "2i", 0.1443, 0.094, 0.009], ["O", "2i", 0.2204, 0.6138, 0.9911], ["O", "2i", 0.2968, 0.3787, 0.5201], ["O", "2i", 0.3379, 0.9088, 0.5007], ["O", "2i", 0.394, 0.1641, 0.2546], ["O", "2i", 0.4532, 0.6039, 0.7036], ["O", "2i", 0.4992, 0.2291, 0.8351]], "relaxed_in": "r²SCAN+U (U = 2.7 eV on Mo)", "starting_structure": "a calculated one from the Materials Project"}, "values": {"electron_mass_mₑ": 1.9, "electron_masses_by_direction_mₑ": {"at 5° from the normal to the ac plane": 1.2, "at 5° from a": 1.4, "normal to the ab plane": "over 50"}, "electron_density_of_states_mass_mₑ": 2.9, "effective_density_of_conduction_states_at_300_K_per_cm3": 1.2e+20, "conduction_bottom_at": "zone-boundary point k = (0.5, 0.5, 0.5)", "distance_to_the_next_conduction_band_of_its_spin_eV": 0.13, "hole_mass_mₑ": 6.3, "hole_masses_by_direction_mₑ": {"at 4° from [10−1]": 2.5, "at 4° from [101]": 18, "at 4° from the normal to the ac plane": 47}, "hole_density_of_states_mass_mₑ": 7.6, "effective_density_of_valence_states_at_300_K_per_cm3": 5.3e+20, "valence_top_at": "zone-boundary point k = (0.5, 0.5, 0)", "distance_to_the_next_valence_band_of_its_spin_eV": 0.07}, "ground_state": {"method": "r²SCAN+U", "program": "dft", "energy_above_hull_meV_per_atom": 12, "magnetic_order": "antiferromagnetic"}, "notes_on_the_results": {"notes": ["Electrons, whose edge lies at the zone-boundary point k = (0.5, 0.5, 0.5): 1.21 mₑ at 5° from the normal to the ac plane, 1.40 at 5° from a and 73 normal to the ab plane, with a harmonic mean of 1.93. Their density-of-states mass, with all bands and valleys, is 2.89 mₑ. At the edge's own wavevector, the next band of its spin lies 0.23 eV higher. Among the states within 0.1 eV of the edge, that vertical distance falls to about 0.13 eV.", "The remaining notes are on the crystal's structure and ground state.", "Started from a learned potential's guess instead, DFT relaxes the crystal into another form, with space group P2_1/c and 12.40 Å³ per atom, which is 7 meV per atom lower.", "The crystal lies 12 meV per atom above another structure of this formula, one from the Materials Project in space group P4/n."], "on_the_method": {"known_error": "We have no test on magnets or on bands as narrow as its holes', whose masses depend strongly on the functional and the U, and whose real carriers often hop as small polarons."}}, "run_times": {"this_property": ["r²SCAN+U single point with band energies, 5 runs (28 atoms, 120 k-points, spin-polarised): from 60 s (bands at 85 k-points) to 2.1 min (bands at 320 k-points) on 16 vCPUs (AMD EPYC), summing to 8.2 min.", "BoltzTraP2, band interpolation and Boltzmann transport (28 atoms, 10 bands, 504 irreducible k-points): 10 s on 4 vCPUs (AMD EPYC).", "Together these used 2.2 vCPU-hours."]}}